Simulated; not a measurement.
{"formula": "Rb3KTl2Cl6", "space_group": "C2/m", "property": "spin–orbit splittings at the band edges", "method": {"name": "r²SCAN with spin–orbit coupling", "program": "dft", "known_error": "In our tests on 11 semiconductors with no atom heavier than tellurium, r²SCAN's split-off energies were typically 5% under the measured ones (in Carrier and Wei, arXiv:cond-mat/0403409), while its gaps are usually too narrow, and its spin splittings have had only one test against measurement (Sakano et al., arXiv:1205.3005)."}, "notes": ["The bands, and so the gap, were made self-consistent with spin–orbit coupling, with no atom moved.", "The crystal has an inversion, which with time reversal keeps every level twofold, so no band's spins are split.", "Coordinates of k are in the reciprocal axes of the conventional cell.", "The remaining notes are on the crystal's structure and ground state.", "Without spin–orbit coupling, the gap in r²SCAN+rVV10 of a halide of Tl or Pb is typically about 10% too narrow.", "With spin–orbit coupling a gap in r²SCAN+rVV10 is usually too narrow, so it needn't be nearer the real one than the gap without."], "structure": {"cell": {"a": 7.899, "b": 13.669, "c": 7.849, "beta": 109.58}, "sites": [["Rb", "2a", 0, 0, 0], ["Rb", "4g", 0, 0.3305, 0], ["K", "2d", 0, 0.5, 0.5], ["Tl", "4h", 0, 0.1657, 0.5], ["Cl", "4i", 0.2542, 0, 0.7443], ["Cl", "8j", 0.244, 0.3362, 0.7413]], "relaxed_in": "r²SCAN+rVV10", "starting_structure": "a calculated one from the Alexandria database"}, "values": {"r²SCAN_gap_without_the_coupling_eV": 4.37, "r²SCAN_gap_with_the_coupling_eV": 4.14, "valence_top_at": "near k = (0.13, 0, −0.19)", "conduction_bottom_at": "zone-boundary point k = (0, 0, 0.5)", "valence_spin_splitting_meV": 0, "valence_spin_splitting_coefficient_α_eV_Å": 0, "conduction_spin_splitting_meV": 0, "conduction_spin_splitting_coefficient_α_eV_Å": 0}, "ground_state": {"method": "r²SCAN+rVV10", "program": "dft", "energy_above_hull_meV_per_atom": 17, "magnetic_order": "none"}, "notes_on_the_results": {"notes": ["Without the coupling, neither edge is a threefold level that lies clear of the other bands, so no split-off energy is given."]}, "run_times": {"this_property": ["r²SCAN single point, 2 runs (12 atoms): 9 s (3×3×3 k-mesh) and 18 s (96 k-points) on 4 vCPUs.", "r²SCAN single point with band energies (12 atoms, 3×3×3 k-mesh, bands at 82 k-points): 9 s on 16 vCPUs (AMD EPYC).", "r²SCAN single point with band energies (12 atoms, 3×3×3 k-mesh, bands at 25 k-points): 16 s on 4 vCPUs (AMD EPYC).", "r²SCAN+SOC single point with band energies (12 atoms, 3×3×3 k-mesh, with a search for the band edges over many further k-points): 10 s on 16 vCPUs (AMD EPYC).", "Together these used 7.9 vCPU-minutes."]}}